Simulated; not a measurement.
{"material": "amorphous La₂O₃", "defect": "W in place of La", "method": "These results are calculated by density functional theory, in the hybrid HSE06 unless a key names another functional. The film is modelled by 6 periodic cells, with no surface, which were chosen from 9 for a low energy and a wide gap. First the learned potential PET-MAD-S 1.6 quenched them from the melt at about 400 K/ps, with springs to keep hot anions from pairing. r²SCAN then aged each by keeping whichever of over 100 local disturbances lowered it, and r²SCAN+rVV10 relaxed it to zero stress. Plain r²SCAN then relaxed its atoms once more. Each site is a random La atom of a cell. The film only relaxes about the defect, and isn't melted or annealed with it, so an impurity that was there during growth may be bonded otherwise. Our plane-wave PAW DFT code relaxed each charge at fixed volume and spin, first in r²SCAN (500 eV) from distorted starts and from the neighbouring charges' structures, and then in HSE06 (450 eV) from the best of those, at Γ. Spin–orbit coupling and zero-point motion are left out. Charged cells have Kumagai and Oba's correction, and vertical levels that of Gake et al., both in our own code, with the film's dielectric constants from perturbation theory in r²SCAN, at Γ in one to three of its cells.", "known_error": "In our tests, mostly on vacancies, H and main-group guests in oxides and nitrides, a site's thermodynamic level in HSE06 moved by 0.05 eV in VASP at the same structures (root mean square), by 0.2 in a cell four times as large, and by 0.2 with 60% more starts, which moved a mean of six sites by 0.1. Most hardly moved, and a few by 1 eV or more. Those starts moved HSE06's vertical levels by 0.4 eV, and formation energies in both HSE06 and r²SCAN by 0.2, apart from two sites in Si₃N₄. Where we compared them, HSE06's gaps of such cells lay from about 1.5 eV under measured ones (SiO₂ and AlN) to about 1 over (Nb₂O₅), so whether a level near an edge is in a real film's gap isn't settled.", "check_against_measurements": "In HSE06, eleven vertical levels in amorphous oxides were 0.9 eV from measured absorption, photoemission and detrapping energies (root mean square), which misses our bar of 0.6, though an absorption also has the attraction that these leave out. The error in a change was 1.2 eV, against 2.1 for predicting none. HSE06's thermodynamic levels in two silicate glasses failed against redox potentials in melts: under 80% of pairs were in order, and changes were worse than predicting none. A melt compensates each charge and these cells don't, and the errors follow the defect's charge, by about 1 eV for each unit.", "definitions": "A level is the Fermi level at which two relaxed charges are equal in energy, whatever barrier lies between them. A vertical level keeps the atoms of its first charge, and has no attraction between electron and hole. Each method's edges are its own highest filled and lowest empty levels of the same cell with nothing added. They can be tail states, and they and the film's own traps can lie on the miscoordinated atoms that a fast quench leaves. U is the level at which a charge gains an electron less that at which it loses one. It is given only at sites where every carrier is on or beside the defect, and the spin on the W changes in both steps with no bond between anions made or broken, so its mean needn't be the difference of the mean levels. A carrier counts as spread if under about half of it lies in a sphere of 15 atoms' volume. So small a cell can't hold a shallow, hydrogen-like state. A state with no unpaired electron is spin-restricted. Each method has its own state of each charge, which is the lowest that it found, except that one with a spread carrier has to be 0.7 eV lower to count, and one with a carrier trapped elsewhere 0.5 eV. Charges that weren't tried can be lower, as the film itself can trap further carriers. A bond is any contact within 0.45 Å of the covalent radii's sum that no third atom bridges at over 80°. Formation energies have the Fermi level at the method's own valence edge, and exchange atoms with bcc W and double hcp La. They leave out what the glass itself gained, where undoing the defect shows a gain. If the W held all the change, its formal valence would be the charge plus 3. An atom's spin or share is that in its Voronoi cell.", "charges_tried": ["+3", "+2", "+1", "0", "−1"], "site": "1 of 6", "place_angstrom": [5.65, 0.74, 4.33], "bonds_of_the_La_that_was_there_in_r2scan": "O at 2.35, O at 2.43, O at 2.43, O at 2.45, O at 2.52, O at 2.54, O at 3.00 Å", "the_host_cells_atoms_by_number_of_bonds_in_r2scan": {"La": {"5": 2, "6": 22, "7": 17, "8": 1}, "O": {"3": 2, "4": 44, "5": 15, "6": 2}}, "structure_before_relaxing_made_from_the_r2scan_host": {"lattice_angstrom": [[12.027, 0.23, 0.23], [0.225, 12.414, -0.317], [0.245, -0.328, 12.133]], "positions_angstrom": {"La1": [8.21, 11.82, 6.51], "La2": [6.06, 0.1, 10.28], "La3": [2.31, 11.12, 9.7], "La4": [4.23, 10.18, 3.52], "La5": [5.82, 3.58, 11.82], "La6": [10.24, 11.91, 10.28], "La7": [8.06, 4.83, 2.61], "La8": [2.68, 5.59, 10.48], "La9": [1.64, 2.22, 10.28], "La10": [10.46, 7.85, 5.32], "La11": [8.44, 8.94, 8.68], "La12": [3.69, 0.41, 1.14], "La13": [8.68, 6.9, 11.78], "La14": [6.08, 7.59, 5.55], "La15": [1.89, 1.33, 4.78], "La16": [4.69, 2.47, 7.89], "La17": [1.86, 6.72, 3.96], "La18": [10.92, 2.04, 8.06], "La19": [7.89, 3.05, 5.91], "La20": [10.48, 9.98, 0.78], "La21": [12.02, 8.44, 9.94], "La22": [10.21, 0.74, 4.25], "La23": [6.44, 10.21, 0.36], "La24": [6.69, 5.4, 8.74], "La25": [4.8, 11.11, 6.89], "La26": [12.77, 10.44, 3.64], "La27": [10.15, 3.08, 11.61], "La28": [5.02, 7.0, 1.94], "La29": [11.16, 4.2, 4.68], "La30": [8.05, 9.98, 3.64], "La31": [2.45, 8.18, 7.1], "La32": [12.13, 0.87, 1.32], "La33": [2.09, 3.74, 1.67], "La34": [11.43, 6.48, 1.63], "La35": [10.75, 5.68, 8.29], "La36": [7.64, 1.15, 1.41], "La37": [1.79, 4.49, 6.97], "La38": [4.96, 8.41, 9.93], "La39": [-0.36, 10.62, 6.63], "La40": [4.68, 4.27, 4.52], "La41": [2.13, 8.89, 0.52], "O42": [6.67, 15.31, 3.55], "O43": [10.18, 0.83, 12.66], "O44": [6.18, 3.08, 9.66], "O45": [8.02, 11.68, 11.45], "O46": [12.71, 5.19, 3.24], "O47": [3.74, 9.72, 8.36], "O48": [10.08, 10.51, 5.04], "O49": [8.19, 8.41, 5.53], "O50": [3.61, -0.27, 5.23], "O51": [4.93, 5.98, 10.16], "O52": [11.24, 11.61, 2.31], "O53": [4.13, 9.05, 5.65], "O54": [0.99, 9.72, 8.24], "O55": [7.79, 3.27, 0.75], "O56": [0.81, 8.76, 5.38], "O57": [8.37, 9.17, 1.33], "O58": [9.26, 3.05, 3.93], "O59": [9.66, 4.15, 6.99], "O60": [2.84, 3.67, 8.86], "O61": [6.36, 1.2, 6.61], "O62": [0.34, 0.31, 9.21], "O63": [3.15, 6.08, 5.79], "O64": [12.26, -0.14, 5.5], "O65": [0.18, 1.83, 3.12], "O66": [6.65, 5.93, 0.74], "O67": [6.82, 10.91, 8.23], "O68": [5.76, 1.3, 12.34], "O69": [12.46, 2.97, 6.36], "O70": [11.65, 3.73, 9.54], "O71": [9.92, 6.11, 3.69], "O72": [10.47, 8.05, 7.76], "O73": [12.19, 3.25, 0.33], "O74": [6.25, 5.93, 3.83], "O75": [5.4, -0.7, 2.39], "O76": [9.75, 11.13, 8.1], "O77": [3.37, 2.08, 2.91], "O78": [2.57, 8.07, 10.4], "O79": [2.37, 11.26, 1.96], "O80": [3.37, 2.91, 5.96], "O81": [1.17, 6.3, 8.57], "O82": [11.95, 6.03, 6.03], "O83": [6.0, 8.74, 3.21], "O84": [3.52, 5.35, 2.78], "O85": [7.18, 8.46, 10.69], "O86": [1.92, 6.2, 12.65], "O87": [3.96, 0.41, 8.9], "O88": [8.23, 12.45, 3.33], "O89": [9.57, 5.42, 0.74], "O90": [2.79, 8.46, 2.81], "O91": [9.47, 1.61, 9.86], "O92": [2.41, 12.83, 11.41], "O93": [6.44, 10.93, 5.06], "O94": [6.06, 4.38, 6.74], "O95": [6.32, 7.57, 7.95], "O96": [8.83, 6.16, 9.56], "O97": [11.71, 8.67, 2.54], "O98": [3.4, 3.55, 11.76], "O99": [4.47, 8.76, 0.38], "O100": [9.95, 9.49, 10.46], "O101": [0.57, 10.22, 11.31], "O102": [11.13, 7.52, 11.95], "O103": [4.73, -1.43, 11.38], "O104": [9.4, 1.2, 6.42], "W105": [5.65, 0.74, 4.33]}}, "gap_in_hse06_ev": 4.92, "gap_in_r2scan_ev": 3.86, "levels": [{"charges": "+3/+2", "above_valence_edge_in_hse06_ev": 2.92, "below_conduction_edge_in_hse06_ev": 2.01, "above_valence_edge_in_r2scan_ev": 2.25}, {"charges": "+2/+1", "above_valence_edge_in_hse06_ev": 3.43, "below_conduction_edge_in_hse06_ev": 1.49, "above_valence_edge_in_r2scan_ev": 2.74}, {"charges": "+1/0", "above_valence_edge_in_hse06_ev": 3.89, "below_conduction_edge_in_hse06_ev": 1.03, "above_valence_edge_in_r2scan_ev": 3.19}, {"charges": "0/−1", "above_valence_edge_in_hse06_ev": 4.31, "below_conduction_edge_in_hse06_ev": 0.61, "above_valence_edge_in_r2scan_ev": 3.45}], "vertical_levels": [{"from_charge": "+3", "to_charge": "+2", "above_valence_edge_in_hse06_ev": 3.98, "below_conduction_edge_in_hse06_ev": 0.94}, {"from_charge": "+2", "to_charge": "+3", "above_valence_edge_in_hse06_ev": 1.84, "below_conduction_edge_in_hse06_ev": 3.08}, {"from_charge": "+2", "to_charge": "+1", "above_valence_edge_in_hse06_ev": 4.48, "below_conduction_edge_in_hse06_ev": 0.44}, {"from_charge": "+1", "to_charge": "+2", "above_valence_edge_in_hse06_ev": 2.32, "below_conduction_edge_in_hse06_ev": 2.6}, {"from_charge": "0", "to_charge": "+1", "above_valence_edge_in_hse06_ev": 2.69, "below_conduction_edge_in_hse06_ev": 2.23}, {"from_charge": "−1", "to_charge": "0", "above_valence_edge_in_hse06_ev": 3.09, "below_conduction_edge_in_hse06_ev": 1.83}], "u_by_charge_in_hse06_ev": {"+2": 0.51, "+1": 0.46, "0": 0.42}, "states_in_hse06": [{"charge": "+3", "unpaired_electrons": 0, "lowest_of_the_charges_tried_at_fermi_levels": "below 2.92 eV", "formation_energy_in_r2scan_ev": -2.66, "correction_included_in_hse06_ev": 0.48, "bonds_of_the_added_W": "O at 1.83, O at 1.87, O at 1.92, O at 1.95, O at 1.99, O at 2.04 Å", "unpaired_electrons_tried_in_either_method": [0], "starts": {"HSE06": 3, "r²SCAN": 8}, "largest_force_ev_per_angstrom": 0.029, "relaxed_positions_of_atoms_that_moved_over_0.15_angstrom": {"La1": [8.44, 11.87, 6.55], "La2": [5.97, 0.24, 10.41], "La3": [2.43, 11.07, 9.82], "La5": [5.8, 3.67, 11.69], "La6": [9.95, 12.0, 10.3], "La7": [8.14, 4.99, 2.48], "La8": [2.7, 5.44, 10.33], "La10": [10.44, 7.72, 5.42], "La11": [8.4, 8.76, 8.67], "La12": [3.7, 0.6, 1.35], "La14": [6.08, 7.35, 5.54], "La16": [4.56, 2.39, 7.77], "La18": [11.0, 1.79, 8.1], "La19": [7.8, 3.09, 5.77], "La24": [6.84, 5.16, 8.56], "La25": [5.05, 10.94, 7.09], "La29": [11.12, 4.17, 4.51], "La30": [8.09, 9.8, 3.7], "La31": [2.62, 8.06, 7.27], "La32": [12.06, 1.02, 1.34], "La33": [2.03, 4.0, 1.51], "La35": [10.58, 5.56, 8.31], "La36": [7.59, 1.32, 1.51], "La37": [1.61, 4.4, 6.93], "La38": [5.07, 8.08, 10.02], "La39": [-0.19, 10.45, 6.63], "La40": [4.47, 4.05, 4.39], "La41": [2.12, 8.66, 0.41], "O42": [6.22, 14.46, 3.5], "O44": [6.08, 2.81, 9.6], "O45": [7.93, 11.8, 11.58], "O47": [3.97, 9.61, 8.53], "O48": [9.98, 10.51, 5.18], "O49": [8.14, 8.26, 5.49], "O50": [4.22, 0.03, 5.08], "O51": [5.05, 5.72, 10.14], "O54": [1.2, 9.62, 8.26], "O56": [0.77, 8.63, 5.26], "O58": [9.05, 3.11, 3.78], "O59": [8.86, 4.52, 7.21], "O60": [2.78, 3.54, 8.75], "O61": [6.4, 1.05, 6.26], "O62": [0.63, 0.33, 9.27], "O65": [-0.01, 1.83, 3.19], "O67": [7.1, 11.0, 8.28], "O68": [5.75, 1.43, 12.49], "O69": [12.25, 2.91, 6.25], "O74": [6.25, 5.61, 3.87], "O75": [5.56, -0.56, 2.81], "O76": [10.21, 11.77, 7.98], "O77": [3.06, 2.39, 2.86], "O78": [2.71, 7.81, 10.32], "O79": [2.5, 11.66, 2.57], "O80": [3.16, 2.87, 5.9], "O82": [11.61, 5.82, 6.12], "O83": [6.01, 8.64, 3.35], "O85": [7.22, 8.61, 10.74], "O86": [1.87, 6.03, 12.52], "O87": [4.1, 0.27, 8.83], "O88": [8.06, 12.49, 3.71], "O92": [2.43, 12.83, 11.58], "O94": [5.86, 4.14, 6.65], "O95": [6.37, 7.39, 7.93], "O96": [8.76, 6.31, 9.58], "O97": [11.92, 8.79, 2.19], "O100": [10.02, 9.63, 10.28], "O101": [0.85, 9.96, 11.38], "O103": [4.71, -1.22, 11.66], "O104": [9.36, 1.45, 6.38], "W105": [5.97, 0.36, 4.52]}}, {"charge": "+2", "unpaired_electrons": 1, "carriers": "on or beside the defect", "lowest_of_the_charges_tried_at_fermi_levels": "above 2.92 eV and below 3.43 eV", "formation_energy_in_r2scan_ev": -0.41, "correction_included_in_hse06_ev": 0.18, "bonds_of_the_added_W": "O at 1.83, O at 1.95, O at 2.03, O at 2.04, O at 2.06, O at 2.06 Å", "atoms_with_most_spin": [{"atom": "W105", "spin": 0.7}], "other_minima": [{"uncorrected_energy_over_this_in_hse06_ev": 0.07, "unpaired_electrons": 1}], "unpaired_electrons_tried_in_either_method": [1], "starts": {"HSE06": 2, "r²SCAN": 8}, "largest_force_ev_per_angstrom": 0.039, "relaxed_positions_of_atoms_that_moved_over_0.15_angstrom": {"La1": [8.39, 11.91, 6.54], "La2": [5.96, 0.22, 10.41], "La3": [2.43, 11.07, 9.81], "La6": [9.94, 11.99, 10.3], "La7": [8.14, 4.97, 2.48], "La8": [2.72, 5.45, 10.32], "La10": [10.43, 7.72, 5.4], "La11": [8.4, 8.77, 8.66], "La12": [3.72, 0.58, 1.37], "La14": [6.09, 7.38, 5.52], "La16": [4.58, 2.38, 7.76], "La18": [10.99, 1.79, 8.11], "La19": [7.78, 3.05, 5.78], "La24": [6.83, 5.17, 8.55], "La25": [5.02, 10.99, 7.05], "La29": [11.12, 4.14, 4.52], "La31": [2.61, 8.09, 7.24], "La33": [2.04, 3.98, 1.52], "La35": [10.58, 5.55, 8.3], "La36": [7.58, 1.28, 1.55], "La37": [1.61, 4.4, 6.93], "La38": [5.06, 8.11, 9.99], "La39": [-0.23, 10.44, 6.63], "La40": [4.48, 4.04, 4.39], "La41": [2.12, 8.66, 0.41], "O42": [6.29, 14.48, 3.53], "O44": [6.09, 2.83, 9.6], "O45": [7.92, 11.78, 11.58], "O47": [3.95, 9.63, 8.5], "O49": [8.15, 8.27, 5.47], "O50": [4.16, -0.04, 5.18], "O51": [5.05, 5.74, 10.12], "O54": [1.18, 9.63, 8.25], "O56": [0.79, 8.62, 5.28], "O58": [9.06, 3.11, 3.8], "O59": [8.85, 4.49, 7.23], "O60": [2.78, 3.54, 8.75], "O61": [6.35, 1.08, 6.38], "O62": [0.61, 0.33, 9.28], "O65": [0.0, 1.81, 3.2], "O67": [7.08, 11.01, 8.28], "O68": [5.74, 1.42, 12.48], "O69": [12.26, 2.9, 6.27], "O74": [6.24, 5.63, 3.86], "O75": [5.55, -0.61, 2.75], "O76": [10.17, 11.76, 7.98], "O77": [3.08, 2.38, 2.87], "O78": [2.7, 7.82, 10.31], "O79": [2.47, 11.66, 2.55], "O80": [3.16, 2.89, 5.89], "O82": [11.6, 5.82, 6.12], "O85": [7.22, 8.61, 10.72], "O86": [1.88, 6.03, 12.52], "O87": [4.06, 0.28, 8.87], "O88": [8.13, 12.46, 3.62], "O92": [2.45, 12.83, 11.58], "O94": [5.85, 4.17, 6.64], "O95": [6.38, 7.41, 7.92], "O96": [8.76, 6.32, 9.57], "O97": [11.91, 8.76, 2.22], "O100": [10.03, 9.62, 10.29], "O101": [0.85, 9.95, 11.39], "O103": [4.7, -1.25, 11.64], "O104": [9.37, 1.44, 6.38], "W105": [5.95, 0.37, 4.52]}}, {"charge": "+1", "unpaired_electrons": 2, "carriers": "on or beside the defect", "lowest_of_the_charges_tried_at_fermi_levels": "above 3.43 eV and below 3.89 eV", "formation_energy_in_r2scan_ev": 2.33, "correction_included_in_hse06_ev": 0.02, "bonds_of_the_added_W": "O at 1.95, O at 2.01, O at 2.06, O at 2.08, O at 2.09, O at 2.18 Å", "atoms_with_most_spin": [{"atom": "W105", "spin": 1.36}], "other_minima": [{"uncorrected_energy_over_this_in_hse06_ev": 0.43, "unpaired_electrons": 0}], "unpaired_electrons_tried_in_either_method": [0, 2], "starts": {"HSE06": 4, "r²SCAN": 14}, "largest_force_ev_per_angstrom": 0.02, "relaxed_positions_of_atoms_that_moved_over_0.15_angstrom": {"La1": [8.37, 11.92, 6.53], "La2": [5.93, 0.24, 10.4], "La3": [2.44, 11.09, 9.81], "La4": [4.33, 10.27, 3.65], "La5": [5.8, 3.69, 11.67], "La6": [9.88, 11.99, 10.32], "La7": [8.13, 4.98, 2.48], "La8": [2.7, 5.46, 10.31], "La11": [8.39, 8.78, 8.65], "La12": [3.72, 0.59, 1.37], "La14": [6.08, 7.4, 5.51], "La16": [4.57, 2.38, 7.72], "La18": [10.97, 1.8, 8.11], "La19": [7.75, 3.02, 5.75], "La24": [6.83, 5.17, 8.52], "La25": [5.02, 11.03, 7.04], "La29": [11.12, 4.15, 4.52], "La31": [2.6, 8.13, 7.21], "La32": [12.08, 1.01, 1.35], "La33": [2.03, 3.99, 1.51], "La35": [10.57, 5.55, 8.3], "La36": [7.48, 1.3, 1.6], "La37": [1.62, 4.43, 6.91], "La38": [5.05, 8.12, 9.97], "La39": [-0.25, 10.46, 6.64], "La40": [4.53, 3.99, 4.31], "La41": [2.12, 8.66, 0.41], "O42": [6.28, 14.58, 3.49], "O44": [6.07, 2.86, 9.58], "O45": [7.87, 11.81, 11.59], "O47": [3.94, 9.65, 8.5], "O49": [8.15, 8.24, 5.45], "O50": [4.13, 0.0, 5.28], "O51": [5.03, 5.75, 10.1], "O54": [1.16, 9.66, 8.26], "O56": [0.81, 8.63, 5.28], "O58": [9.08, 3.11, 3.78], "O59": [8.85, 4.48, 7.23], "O60": [2.76, 3.56, 8.73], "O61": [6.36, 1.11, 6.45], "O62": [0.62, 0.36, 9.25], "O63": [3.0, 6.11, 5.82], "O65": [0.0, 1.82, 3.2], "O67": [7.08, 11.02, 8.3], "O68": [5.7, 1.46, 12.46], "O69": [12.26, 2.92, 6.28], "O71": [9.94, 6.18, 3.55], "O74": [6.24, 5.66, 3.83], "O75": [5.59, -0.59, 2.61], "O76": [10.15, 11.77, 7.99], "O77": [3.06, 2.39, 2.85], "O78": [2.69, 7.83, 10.3], "O79": [2.5, 11.69, 2.58], "O80": [3.16, 2.93, 5.86], "O82": [11.58, 5.82, 6.12], "O85": [7.21, 8.61, 10.7], "O86": [1.87, 6.04, 12.52], "O88": [8.14, 12.45, 3.67], "O90": [2.83, 8.6, 2.79], "O92": [2.43, 12.85, 11.57], "O94": [5.85, 4.18, 6.62], "O95": [6.38, 7.42, 7.9], "O96": [8.76, 6.33, 9.55], "O97": [11.92, 8.76, 2.24], "O100": [10.02, 9.63, 10.3], "O101": [0.86, 9.96, 11.41], "O103": [4.67, -1.24, 11.62], "O104": [9.38, 1.44, 6.37], "W105": [5.97, 0.36, 4.55]}}, {"charge": "0", "unpaired_electrons": 3, "carriers": "on or beside the defect", "lowest_of_the_charges_tried_at_fermi_levels": "above 3.89 eV and below 4.31 eV", "formation_energy_in_r2scan_ev": 5.52, "bonds_of_the_added_W": "O at 2.11, O at 2.11, O at 2.13, O at 2.14, O at 2.18, O at 2.19 Å", "atoms_with_most_spin": [{"atom": "W105", "spin": 2.08}, {"atom": "O42", "spin": 0.14, "from_the_added_atom_angstrom": 2.1, "bonds": "W at 2.13, La at 2.34, La at 2.56, La at 2.63 Å"}, {"atom": "O50", "spin": 0.12, "from_the_added_atom_angstrom": 2.2, "bonds": "W at 2.18, La at 2.46, La at 2.48, La at 2.52 Å"}, {"atom": "O61", "spin": 0.11, "from_the_added_atom_angstrom": 2.1, "bonds": "W at 2.11, La at 2.41, La at 2.46, La at 2.50, La at 3.07 Å"}], "other_minima": [{"uncorrected_energy_over_this_in_hse06_ev": 0.22, "unpaired_electrons": 1}, {"uncorrected_energy_over_this_in_hse06_ev": 0.26, "unpaired_electrons": 3, "carriers": "some trapped elsewhere in the film"}, {"uncorrected_energy_over_this_in_hse06_ev": 0.26, "unpaired_electrons": 1, "carriers": "some trapped elsewhere in the film"}, {"uncorrected_energy_over_this_in_hse06_ev": 0.43, "unpaired_electrons": 1}, {"uncorrected_energy_over_this_in_hse06_ev": 0.44, "unpaired_electrons": 3}], "unpaired_electrons_tried_in_either_method": [1, 3], "starts": {"HSE06": 7, "r²SCAN": 17}, "largest_force_ev_per_angstrom": 0.022, "relaxed_positions_of_atoms_that_moved_over_0.15_angstrom": {"La1": [8.36, 11.93, 6.52], "La2": [5.91, 0.26, 10.4], "La3": [2.44, 11.1, 9.8], "La4": [4.31, 10.3, 3.69], "La5": [5.8, 3.69, 11.66], "La6": [9.81, 12.0, 10.31], "La7": [8.12, 4.96, 2.48], "La8": [2.7, 5.46, 10.3], "La11": [8.38, 8.79, 8.65], "La12": [3.71, 0.59, 1.37], "La14": [6.08, 7.42, 5.5], "La16": [4.57, 2.37, 7.68], "La18": [10.97, 1.8, 8.11], "La19": [7.75, 3.0, 5.7], "La24": [6.84, 5.15, 8.49], "La25": [5.0, 11.05, 7.02], "La29": [11.14, 4.15, 4.52], "La31": [2.59, 8.14, 7.21], "La32": [12.09, 1.02, 1.35], "La33": [2.03, 4.0, 1.51], "La35": [10.57, 5.55, 8.29], "La36": [7.43, 1.32, 1.69], "La37": [1.62, 4.43, 6.91], "La38": [5.06, 8.11, 9.96], "La39": [-0.26, 10.46, 6.64], "La40": [4.57, 3.91, 4.26], "La41": [2.13, 8.66, 0.41], "O42": [6.42, 14.73, 3.38], "O44": [6.07, 2.87, 9.57], "O45": [7.84, 11.82, 11.61], "O46": [12.68, 5.34, 3.25], "O47": [3.94, 9.66, 8.51], "O49": [8.15, 8.27, 5.45], "O50": [3.97, -0.07, 5.38], "O51": [5.03, 5.75, 10.09], "O54": [1.15, 9.66, 8.27], "O56": [0.8, 8.64, 5.28], "O58": [9.14, 3.13, 3.77], "O59": [8.84, 4.49, 7.2], "O60": [2.77, 3.56, 8.72], "O61": [6.36, 1.11, 6.45], "O62": [0.65, 0.37, 9.22], "O63": [2.97, 6.15, 5.86], "O65": [0.02, 1.83, 3.19], "O67": [7.1, 11.05, 8.31], "O68": [5.66, 1.48, 12.45], "O69": [12.25, 2.92, 6.3], "O71": [9.93, 6.19, 3.55], "O74": [6.24, 5.7, 3.82], "O75": [5.58, -0.6, 2.6], "O76": [10.15, 11.79, 7.99], "O77": [3.07, 2.39, 2.83], "O78": [2.69, 7.82, 10.29], "O79": [2.49, 11.69, 2.56], "O80": [3.15, 2.95, 5.85], "O82": [11.59, 5.84, 6.12], "O86": [1.86, 6.04, 12.51], "O88": [8.19, 12.51, 3.62], "O90": [2.82, 8.61, 2.79], "O94": [5.86, 4.17, 6.61], "O95": [6.39, 7.42, 7.9], "O96": [8.76, 6.32, 9.56], "O97": [11.91, 8.76, 2.23], "O100": [10.02, 9.64, 10.3], "O101": [0.87, 9.94, 11.41], "O103": [4.65, -1.24, 11.61], "O104": [9.38, 1.44, 6.36], "W105": [5.93, 0.37, 4.53]}}, {"charge": "−1", "unpaired_electrons": 2, "carriers": "on or beside the defect", "lowest_of_the_charges_tried_at_fermi_levels": "above 4.31 eV", "formation_energy_in_r2scan_ev": 8.96, "correction_included_in_hse06_ev": 0.05, "bonds_of_the_added_W": "O at 1.93, O at 2.08, O at 2.10, O at 2.13, O at 2.27 Å", "atoms_with_most_spin": [{"atom": "W105", "spin": 1.42}, {"atom": "O42", "spin": 0.14, "from_the_added_atom_angstrom": 2.1, "bonds": "W at 2.10, La at 2.38, La at 2.55, La at 2.62 Å"}, {"atom": "O93", "spin": 0.12, "from_the_added_atom_angstrom": 2.1, "bonds": "W at 2.08, La at 2.44, La at 2.44, La at 2.58, La at 2.73 Å"}], "other_minima": [{"uncorrected_energy_over_this_in_hse06_ev": -0.02, "unpaired_electrons": 4, "carriers": "some trapped elsewhere in the film"}, {"uncorrected_energy_over_this_in_hse06_ev": 0.32, "unpaired_electrons": 2}], "unpaired_electrons_tried_in_either_method": [0, 2, 4], "starts": {"HSE06": 5, "r²SCAN": 18}, "largest_force_ev_per_angstrom": 0.027, "relaxed_positions_of_atoms_that_moved_over_0.15_angstrom": {"La1": [8.73, 11.51, 6.46], "La2": [6.02, 0.29, 10.4], "La3": [2.74, 10.98, 10.02], "La4": [4.3, 10.3, 3.8], "La5": [5.72, 3.68, 11.77], "La6": [9.7, 11.95, 10.12], "La8": [2.62, 5.43, 10.38], "La10": [10.54, 7.93, 5.61], "La11": [8.36, 8.64, 8.64], "La12": [3.78, 0.56, 1.49], "La14": [6.23, 7.38, 5.62], "La15": [1.86, 1.2, 4.63], "La16": [4.53, 2.4, 7.77], "La18": [10.46, 2.1, 7.99], "La19": [7.64, 2.94, 5.68], "La20": [10.59, 10.12, 0.65], "La24": [6.91, 4.97, 8.65], "La26": [12.68, 10.47, 3.79], "La28": [5.08, 7.05, 2.08], "La31": [2.68, 8.21, 7.1], "La33": [1.91, 3.93, 1.55], "La34": [11.35, 6.65, 1.67], "La35": [10.67, 5.55, 8.44], "La36": [7.44, 1.22, 1.61], "La37": [1.6, 4.4, 6.93], "La38": [5.08, 7.95, 10.0], "La39": [0.75, 11.38, 7.0], "La40": [4.53, 3.85, 4.26], "La41": [2.13, 8.64, 0.52], "O42": [6.44, 14.7, 3.35], "O43": [10.26, 0.68, 12.47], "O44": [6.05, 2.8, 9.67], "O45": [7.83, 11.76, 11.61], "O46": [12.64, 5.37, 3.29], "O47": [4.16, 9.61, 8.52], "O48": [10.15, 10.22, 4.84], "O49": [8.22, 8.5, 6.01], "O50": [2.68, -1.05, 6.09], "O51": [5.03, 5.6, 10.17], "O53": [4.43, 8.85, 5.77], "O54": [1.32, 9.65, 8.35], "O56": [0.94, 8.56, 5.33], "O58": [9.14, 3.15, 3.85], "O59": [9.03, 4.06, 7.38], "O60": [2.72, 3.55, 8.77], "O61": [5.98, 1.1, 6.25], "O62": [1.07, 0.2, 9.17], "O63": [2.93, 6.09, 5.9], "O64": [12.01, 0.0, 5.38], "O65": [0.06, 1.93, 3.1], "O67": [7.64, 11.11, 8.46], "O68": [5.68, 1.44, 12.46], "O69": [12.15, 2.94, 6.32], "O70": [11.55, 3.55, 9.58], "O71": [9.87, 6.31, 3.68], "O72": [10.46, 7.91, 7.98], "O74": [6.28, 5.62, 3.93], "O75": [5.64, -0.71, 2.54], "O76": [10.54, 12.02, 7.86], "O77": [3.08, 2.4, 2.85], "O78": [2.72, 7.78, 10.36], "O79": [2.46, 11.71, 2.63], "O80": [3.12, 2.87, 5.87], "O81": [0.97, 6.12, 8.68], "O82": [11.6, 5.84, 6.23], "O83": [6.1, 8.64, 3.4], "O86": [1.8, 6.0, 12.59], "O87": [4.21, 0.3, 8.92], "O88": [8.23, 12.25, 3.31], "O90": [2.96, 8.56, 2.83], "O91": [9.21, 1.78, 9.91], "O92": [2.53, 12.83, 11.61], "O93": [6.58, 10.94, 5.15], "O94": [5.9, 4.13, 6.74], "O95": [6.44, 7.21, 8.01], "O97": [12.04, 8.82, 2.22], "O99": [4.56, 8.59, 0.32], "O100": [10.14, 9.7, 10.34], "O101": [1.0, 9.97, 11.52], "O103": [4.67, -1.27, 11.61], "O104": [9.1, 1.25, 6.22], "W105": [6.12, 0.35, 4.48]}}]}